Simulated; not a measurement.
{"formula": "RuTeSe", "space_group": "P2_13", "property": "lattice thermal conductivity", "of": {"temperature_K": 300}, "method": {"name": "the phonons' Boltzmann equation with three-phonon, four-phonon and isotope scattering, and wave-like tunnelling between branches, on forces from r²SCAN", "program": "The DFT code, phono3py 4.13 and FourPhonon 1.3, with our own scripts for the force constants", "known_error": "In our test of r²SCAN near 300 K on 44 crystals that are bonded in three dimensions, it lay typically 13% above single crystals' measured values and 50% above polycrystals', and one in ten was off by a factor of 2."}, "notes": ["Te and Se are ordered here on sites with like surroundings, over which a real sample may mix them at random. The conductivity is the ordered model's. Scattering by disorder is left out, so the disordered alloy's may be several times lower, above all where it mixes unlike masses.", "The conductivity is a mean over directions, for the perfect lattice as it is at 0 K, whether or not that survives to this temperature.", "The force constants were fitted to the forces in 90 randomly displaced supercells, with Born charges found by perturbation theory with r²SCAN.", "The strongest bonds set the cubic forces' share, which says little of a loosely held atom.", "The carriers' medians are weighted by the heat that each mode carries, and that of the free path needn't be the product of the other two. These medians follow whichever modes still carry the heat, so more scattering can raise them.", "Branches are counted from the lowest at each wavevector.", "The phonons' mesh has 729 wavevectors, and a listed mode's share of the heat is that of all its equivalent wavevectors together. The modes nearest Γ also stand for the longer waves that the mesh misses, so their shares, and those of the lowest frequencies, depend on the mesh.", "Tunnelling between branches is in the conductivity, and is left out of the shares of the heat and of the medians.", "The grains' walls are taken to scatter every phonon.", "Wavevectors q are in the reciprocal axes of the conventional cell.", "The values leave out spin–orbit coupling."], "caution": "The crystal's structure or ground state is in some doubt; see the notes after the results.", "values": {"conductivity_W_per_m_K": 15, "isotopically_pure_conductivity_W_per_m_K": 17, "conductivity_in_100_nm_grains_W_per_m_K": 8.6, "frequency_below_which_heat_is_carried_in_100_nm_grains_cm-1": {"50%": 90, "90%": 179}, "percent_of_heat_by_the_lowest_three_branches_in_100_nm_grains": 58, "lattice_thermal_diffusivity_mm2_per_s": 7.7, "isochoric_heat_capacity_MJ_per_m3_K": 1.94, "heat_carriers": {"median_free_path_nm": 67, "median_speed_km_per_s": 2.9, "median_lifetime_ps": 22, "percent_of_heat_capacity_that_carries_half_the_heat": 2.4}, "frequency_below_which_heat_is_carried_cm-1": {"50%": 75, "90%": 158}, "percent_of_heat_by_frequency_cm-1": {"0 to 20": 5, "20 to 40": 13, "40 to 60": 18, "60 to 80": 19, "80 to 100": 16, "100 to 120": 7, "120 to 140": 7, "140 to 160": 5, "160 to 180": 4, "180 to 200": 3, "over 200": 3}, "percent_of_heat_by_branch": {"1": 27, "2": 24, "3": 20, "4": 5, "5": 4, "6": 1, "7 to 36": 18}, "modes_that_carry_the_most_heat": [{"branch": 3, "at": "q = (1/9, 1/9, 0)", "equivalent_wavevectors": 12, "frequency_cm-1": 45, "speed_km_per_s": 5.2, "lifetime_ps": 51, "percent_of_heat": 4.0}, {"branch": 3, "at": "q = (1/9, 0, 0)", "equivalent_wavevectors": 6, "frequency_cm-1": 34, "speed_km_per_s": 5.7, "lifetime_ps": 58, "percent_of_heat": 3.3}, {"branch": 1, "at": "q = (1/9, 1/9, 0)", "equivalent_wavevectors": 12, "frequency_cm-1": 25, "speed_km_per_s": 3.0, "lifetime_ps": 99, "percent_of_heat": 2.7}, {"branch": 1, "at": "q = (1/9, 0, 0)", "equivalent_wavevectors": 6, "frequency_cm-1": 17, "speed_km_per_s": 2.9, "lifetime_ps": 170, "percent_of_heat": 2.6}, {"branch": 2, "at": "q = (1/9, 0, 0)", "equivalent_wavevectors": 6, "frequency_cm-1": 18, "speed_km_per_s": 3.0, "lifetime_ps": 160, "percent_of_heat": 2.5}, {"branch": 3, "at": "q = (2/9, 1/9, 1/9)", "equivalent_wavevectors": 24, "frequency_cm-1": 76, "speed_km_per_s": 4.7, "lifetime_ps": 22, "percent_of_heat": 2.2}, {"branch": 2, "at": "q = (1/9, 1/9, 0)", "equivalent_wavevectors": 12, "frequency_cm-1": 31, "speed_km_per_s": 3.6, "lifetime_ps": 52, "percent_of_heat": 2.0}, {"branch": 2, "at": "q = (2/9, 1/9, 1/9)", "equivalent_wavevectors": 24, "frequency_cm-1": 49, "speed_km_per_s": 3.3, "lifetime_ps": 36, "percent_of_heat": 1.8}], "heat_capacity_weighted_anharmonic_linewidth_percent_of_frequency": 0.21, "cubic_forces_at_classical_thermal_displacements_percent_of_harmonic": 11, "four_phonon_percent_of_heat_carrying_phonons_scattering": 4, "tunnelling_percent_of_conductivity": 1}, "structure": {"cell": {"a": 6.215}, "sites": [["Ru", "4a", 0.0057, 0.0057, 0.0057], ["Te", "4a", 0.376, 0.376, 0.376], ["Se", "4a", 0.6217, 0.6217, 0.6217]], "relaxed_in": "r²SCAN", "starting_structure": "a calculated one from the Materials Project"}, "ground_state": {"method": "r²SCAN", "program": "dft", "energy_above_hull_meV_per_atom": 16, "magnetic_order": "none"}, "notes_on_the_results": {"notes": ["The conductivity would be 4% higher without four-phonon scattering, and 2% lower in the relaxation-time approximation.", "Our own correction for the longest sound waves, which phono3py's mesh samples poorly, gives 8% of the conductivity.", "By the fitted force constants, the lowest optical mode at Γ is 116 cm⁻¹, with 62% of its kinetic energy on Te, 20% on Ru and 18% on Se; and the lowest mode of the waves that double the cell, at X, is 75 cm⁻¹, moving the atoms mostly across the wavevector, with 46% of its kinetic energy on Te, 30% on Ru and 24% on Se. A mode can be low because its atoms are heavy, so these shares needn't show which atom is held most loosely.", "A separate calculation of its harmonic spectrum, by frozen waves, found no imaginary mode at its own wavevectors.", "The remaining notes are on the crystal's structure and ground state.", "Without spin–orbit coupling, a narrow gap in r²SCAN of a compound of Sb, Te, Hg or Tl can be too wide as well as too narrow."]}, "run_times": {"this_property": ["Drawing of randomly displaced supercells: 2 s on 4 vCPUs (AMD EPYC).", "r²SCAN single point, 82 runs: from 10 s (48 atoms, 6 k-points) to 45 s (60 atoms, 18 k-points) on 16 vCPUs (AMD EPYC), summing to 26 min.", "r²SCAN single point, 12 runs (36 atoms): from 22 s (2×2×2 k-mesh) to 35 s (9 k-points) on 4 vCPUs (AMD EPYC), summing to 5.5 min.", "r²SCAN DFPT permittivity and Born charges with their ground state (12 atoms, 5×5×5 k-mesh, further k-points of its own for the field's response): 27 s on 16 vCPUs (AMD EPYC).", "phono3py and FourPhonon, phonon Boltzmann transport with three-phonon scattering and randomly sampled four-phonon processes, after a fit of force constants to given forces (12 atoms, 729 three-phonon q-points): 98 s on 16 vCPUs (AMD EPYC).", "Together these used 7.9 vCPU-hours."]}}